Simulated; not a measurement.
{"formula": "Rb2Be(SO4)2·2H2O", "space_group": "P2_1/c", "property": "spin–orbit splittings at the band edges", "method": {"name": "r²SCAN with spin–orbit coupling", "program": "dft", "known_error": "In our tests on 11 semiconductors with no atom heavier than tellurium, r²SCAN's split-off energies were typically 5% under the measured ones (in Carrier and Wei, arXiv:cond-mat/0403409), while its gaps are usually too narrow, and its spin splittings have had only one test against measurement (Sakano et al., arXiv:1205.3005)."}, "notes": ["The bands, and so the gap, were made self-consistent with spin–orbit coupling, with no atom moved.", "The crystal has an inversion, which with time reversal keeps every level twofold, so no band's spins are split.", "Coordinates of k are in the reciprocal axes of the conventional cell.", "The remaining notes are on the crystal's structure and ground state.", "The gap in r²SCAN is typically 20 to 30% too narrow, by our tests."], "structure": {"cell": {"a": 11.373, "b": 11.908, "c": 7.413, "beta": 96.95}, "sites": [["Rb", "4e", 0.0923, 0.2378, 0.4854], ["Rb", "4e", 0.3921, 0.1026, 0.8434], ["Be", "4e", 0.2298, 0.5805, 0.9247], ["H", "4e", 0.0867, 0.5182, 0.7083], ["H", "4e", 0.1826, 0.5875, 0.6139], ["H", "4e", 0.2914, 0.7367, 0.4049], ["H", "4e", 0.4039, 0.6796, 0.9653], ["S", "4e", 0.1274, 0.5551, 0.2603], ["S", "4e", 0.3662, 0.1064, 0.3462], ["O", "4e", 0.0099, 0.5904, 0.3059], ["O", "4e", 0.137, 0.0672, 0.7597], ["O", "4e", 0.1382, 0.6019, 0.0739], ["O", "4e", 0.1459, 0.5794, 0.727], ["O", "4e", 0.2223, 0.6045, 0.3916], ["O", "4e", 0.2764, 0.1811, 0.2502], ["O", "4e", 0.3037, 0.0316, 0.472], ["O", "4e", 0.32, 0.6855, 0.9117], ["O", "4e", 0.4225, 0.0361, 0.2203], ["O", "4e", 0.4525, 0.1728, 0.4672]], "relaxed_in": "r²SCAN", "starting_structure": "a calculated one from the Materials Project"}, "values": {"r²SCAN_gap_without_the_coupling_eV": 5.84, "r²SCAN_gap_with_the_coupling_eV": 5.84, "valence_top_at": "zone-boundary point k = (0.5, 0, 0)", "conduction_bottom_at": "Γ", "valence_spin_splitting_meV": 0, "valence_spin_splitting_coefficient_α_eV_Å": 0, "conduction_spin_splitting_meV": 0, "conduction_spin_splitting_coefficient_α_eV_Å": 0}, "ground_state": {"method": "r²SCAN", "program": "dft", "energy_above_hull_meV_per_atom": 0, "magnetic_order": "none"}, "notes_on_the_results": {"notes": ["Without the coupling, neither edge is a threefold level that lies clear of the other bands, so no split-off energy is given."]}, "run_times": {"this_property": ["r²SCAN+SOC single point with band energies (76 atoms, 12 k-points, with a search for the band edges over many further k-points): 81 s on 16 vCPUs (Intel Xeon)."]}}